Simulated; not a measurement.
{"formula": "Pb2HgCl6", "space_group": "Pnnm", "property": "Bader charges", "method": {"name": "r²SCAN+rVV10, with Bader's analysis of the density", "program": "our DFT code", "known_error": "In our tests on over 100 crystals, our DFT code's and VASP's mean charges of an element differed by 0.01 e in the median, and by about 0.3 e at most, in perchlorates, where our DFT code's match a calculation with all the electrons."}, "notes": ["A Bader charge is not an oxidation state: in a salt it's usually smaller, and in an alloy it also counts how the atoms share the space.", "Our own script averages the atoms' charges, and gives any maximum of the density on a bond between two like atoms of a non-metal or metalloid to those atoms.", "The values leave out spin–orbit coupling.", "The remaining notes are on the crystal's structure and ground state.", "Without spin–orbit coupling, the gap in r²SCAN+rVV10 of a halide of Tl or Pb is typically about 10% too narrow.", "With spin–orbit coupling a gap in r²SCAN+rVV10 is usually too narrow, so it needn't be nearer the real one than the gap without."], "structure": {"cell": {"a": 6.306, "b": 7.112, "c": 12.23}, "sites": [["Pb", "4e", 0, 0, 0.1779], ["Hg", "2c", 0, 0.5, 0], ["Cl", "4g", 0.2292, 0.1951, 0], ["Cl", "8h", 0.2502, 0.1649, 0.3454]], "relaxed_in": "r²SCAN+rVV10", "starting_structure": "a calculated one from the Alexandria database"}, "values": {"mean_charges_e": {"Pb": 1.35, "Hg": 0.97, "Cl": -0.61}, "mean_basin_volumes_Å3": {"Pb": 24.5, "Hg": 19.9, "Cl": 33.2}}, "ground_state": {"method": "r²SCAN+rVV10", "program": "our DFT code", "energy_above_hull_meV_per_atom": 74, "magnetic_order": "none"}, "notes_on_the_results": {"notes": ["The basins leave out 2% of the cell, where the density is under 0.001 electrons per bohr³."]}, "run_times": {"this_property": ["Our DFT code, r²SCAN+rVV10 single point with Bader charges (18 atoms, 72 k-points): 19 s on 16 vCPUs (Intel Xeon)."]}}